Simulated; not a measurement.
{"property": "binding energies and charge levels of a defect pair", "host": "zinc-blende GaAs", "formula": "GaAs", "space_group": "F-43m", "defect": "Sn on a site of Ga next to an interstitial H", "symbol": "Sn_Ga–H_i", "method": "The defects' values and the gaps are calculated by DFT, and not measured. The main ones are the hybrid HSE06's, with r²SCAN's beside them where those were obtained. The program is the DFT code, a plane-wave PAW code, at 420 eV, with one mean-value k-point in each supercell. In every functional the cell is held at r²SCAN's lattice, and the host's sites and the distances between them are r²SCAN's. At each charge r²SCAN relaxed many starts in the small cell (sites, bonds made or broken, spins and random moves), and the best of those in the main cell. HSE06 then relaxed the best few at the charges that might be stable, with further starts where a carrier might settle on one atom. In the main cell the lowest states' energies add r²SCAN's change from that k-point to a 2×2×2 mesh. Charged cells have Kumagai and Oba's correction (Phys. Rev. B 89, 195205), by our own code, with the static permittivity. Band edges are the perfect crystal's in the same functional, a hybrid's from a coarse mesh plus r²SCAN's change to a fine one, and they aren't shifted to the measured gap. As a check of the size, r²SCAN's lowest structures were relaxed again in the large cell. There is no spin–orbit coupling, dispersion term or vibrational energy. Each run's spin is collinear and fixed. Open shells with no net spin were tried only on dangling bonds in a covalent crystal, or where some moments had turned over by themselves. Holes on separate anions were mostly tried only with parallel spins, so their net spin is undecided.", "known_error": "Against 60 measured levels of pairs, most of them in Si and none a deep one in an oxide, this method's HSE06 missed by 0.09 eV on average and by at most 0.42, so close levels or spins may be in the wrong order, and 14 of the 60 came out metastable or at or beyond a band's edge. Against 18 measured binding energies HSE06 missed by 0.21 eV on average and by at most 0.74, nearly always binding too strongly. Other functionals' values weren't checked against measurements. Levels in wide-gap oxides and nitrides are probably less sure, since they move with the share of exact exchange. The large cell moved about 95% of r²SCAN's levels and bindings by 0.09 eV or less, though it tends to move a layered host's further. Searching 61 defects again, with three times the random moves, found a lower state in HSE06 for 5 of them, by 0.2 to 0.5 eV, and at 7 of 183 stable charges.", "definitions": "The two parts are nearest neighbours of their kinds of site, and an interstitial lies beside its partner or on an atom beside it. A binding energy is the separate parts' energy less the pair's, so it's positive where they attract. At a fixed charge the parts share it in the cheapest way that their counted states allow, which may leave a hole (h⁺) or an electron (e⁻) to the crystal. At a given Fermi level each has its own stable charge, and electrons come and go at that level. A neutral defect is the lowest of its neutral state and its charged ones with their carriers given to the crystal, at the band's edge or self-trapped. Each charge has the lowest sites, shape and spin that were found for it, so a level may join states on unlike sites. Levels are thermodynamic. Stable charges, structures and unlabelled values are HSE06's. A level at or just beyond an edge is of a localised state, and may lie inside the real gap, above all where HSE06's is too narrow. Another functional's values are for the same charges, from its own valence band, and may lie outside its own gap. They're left out where no such state was obtained in it, or its lowest isn't counted. A state isn't counted if a carrier has over 30% of its weight spread on the far half of the atoms, so shallow, hydrogen-like levels are missing, and such a donor or acceptor shows as charged across the gap. Nor is one in which the host breaks down at an extreme charge, by joining its anions with more holes than the parts bring or by further atoms leaving their sites, though most that have a milder charge's shape do count, as do most pairs with v_O at +2. Such states weren't searched in full. A state's energy is its cell's less the perfect cell's, with its electrons exchanged at the valence band's top and no reservoir for its atoms. Its nearest atoms are in Å from its middle. An atom's moment is the spin in its share of the cell, which can be a neighbour's dangling bond's. A small v is a vacancy.", "notes_with_values_in_HSE06_unless_they_name_another_method": [], "band_gap_eV": {"HSE06": 1.35, "r2SCAN": 0.96}, "binding_energies": {"at_fixed_charge": [{"reaction": "Sn_Ga(+1) + H_i(+1) → Sn_Ga–H_i(+2)", "binding_eV": {"HSE06": -0.36, "r2SCAN": -0.35, "r2SCAN_in_the_large_cell": -0.35}}, {"reaction": "Sn_Ga(+1) + H_i(-1) → Sn_Ga–H_i(0)", "binding_eV": {"HSE06": 0.58, "r2SCAN": 0.58, "r2SCAN_in_the_large_cell": 0.58}}], "by_fermi_level_in_HSE06": [{"fermi_level": "the valence band's top", "reaction": "Sn_Ga(+1) + H_i(+1) → Sn_Ga–H_i(+2)", "binding_eV": {"HSE06": -0.36}}, {"fermi_level": "mid-gap", "reaction": "Sn_Ga(+1) + H_i(+1) + 2 e⁻ → Sn_Ga–H_i(0)", "binding_eV": {"HSE06": 0.11}}, {"fermi_level": "the conduction band's bottom", "reaction": "Sn_Ga(+1) + H_i(-1) → Sn_Ga–H_i(0)", "binding_eV": {"HSE06": 0.58}}], "between_neutral_defects_in_HSE06": {"binding_eV": {"HSE06": 1.46}, "with_their_carriers_in_the_crystal": ["Sn_Ga(+1)", "H_i(+1)"]}}, "stable_charges_in_HSE06": [2, 0], "charge_transition_levels": [{"transition": "(+2/0)", "above_valence_band_eV": {"HSE06": 0.44, "r2SCAN": 0.23, "r2SCAN_in_the_large_cell": 0.24}, "below_conduction_band_in_HSE06_eV": 0.91}], "levels_of_metastable_charges_between": [{"transition": "(+2/+1)", "above_valence_band_eV": {"HSE06": 0.79, "r2SCAN": 0.54}, "below_conduction_band_in_HSE06_eV": 0.56}, {"transition": "(+1/0)", "above_valence_band_eV": {"HSE06": 0.08, "r2SCAN": -0.08}, "below_conduction_band_in_HSE06_eV": 1.26}], "parts_alone": {"Sn_Ga": {"stable_charges_in_HSE06": [1], "charge_transition_levels": []}, "H_i": {"stable_charges_in_HSE06": [1, -1], "charge_transition_levels": [{"transition": "(+1/-1)", "above_valence_band_eV": {"HSE06": 0.91, "r2SCAN": 0.7, "r2SCAN_in_the_large_cell": 0.7}, "below_conduction_band_in_HSE06_eV": 0.44}], "levels_of_metastable_charges_between": [{"transition": "(0/-1)", "above_valence_band_eV": {"HSE06": 0.43, "r2SCAN": 0.3, "r2SCAN_in_the_large_cell": 0.31}, "below_conduction_band_in_HSE06_eV": 0.92}]}}, "states": [{"method": "HSE06, with r²SCAN's change to the finer mesh in its energy", "charge": 2, "stable_for_fermi_levels_eV": [0.0, 0.44], "net_spin_μB": 0, "structure": "One H lies between the sites, with 1 As at 1.52 Å. One Sn lies on a 4-fold site of Ga, with 4 As at 2.57 to 2.61 Å and 1 H at 3.17 Å. Those two atoms are 3.17 Å apart. Of the host's other atoms, these have drawn apart: Ga–As from 2.45 to 3.43 Å.", "energy_eV": {"HSE06": -2259.388}, "of_which_Kumagai_Oba_correction_eV": 0.418, "nearest_atoms": ["H -1.09 -1.08 0.40", "Sn 1.09 1.08 -0.40", "As -0.25 -0.27 1.38", "Ga -2.18 -2.19 -0.70", "As 2.54 2.53 1.16", "As 2.51 -0.51 -1.86", "As -0.51 2.50 -1.86", "Ga -1.92 1.11 2.60", "As -3.32 -0.40 -1.83", "As -3.31 -3.32 1.09", "Ga 1.12 -1.94 2.60", "As -0.39 -3.33 -1.83"], "next_state_found": {"method": "HSE06", "higher_by_eV": {"HSE06": 0.48}, "net_spin_μB": 0, "structure": "One H lies between the sites, with 1 As at 1.55 Å. One Sn lies 0.58 Å from a 4-fold site of Ga, with 1 H at 1.95 Å and 3 As at 2.55 Å. Those two atoms are 1.95 Å apart."}}, {"method": "HSE06, with r²SCAN's change to the finer mesh in its energy", "charge": 1, "stable_for_fermi_levels_eV": null, "net_spin_μB": 1, "structure": "One Sn lies on a 4-fold site of Ga, with 4 As at 2.60 to 2.95 Å. One H lies between the sites, with 1 As at 1.56 Å. Those two atoms are 4.51 Å apart. Its largest moments, in μB, are 0.33 on Sn and 0.14 on H.", "energy_eV": {"HSE06": -2258.597}, "of_which_Kumagai_Oba_correction_eV": 0.118}, {"method": "HSE06, with r²SCAN's change to the finer mesh in its energy", "charge": 0, "stable_for_fermi_levels_eV": [0.44, 1.35], "net_spin_μB": 0, "structure": "One H lies between the sites, with 1 Sn at 1.84 Å, 3 Ga at 2.51 Å and 6 As at 2.92 to 2.97 Å. One Sn lies 0.49 Å from a 4-fold site of Ga, with 1 H at 1.84 Å and 4 As at 2.59 to 2.82 Å. Those two atoms are 1.84 Å apart.", "energy_eV": {"HSE06": -2258.513}, "of_which_Kumagai_Oba_correction_eV": 0, "nearest_atoms": ["H 0.53 -0.53 0.53", "Sn -0.53 0.53 -0.53", "Ga -0.81 -2.03 2.03", "Ga 2.03 0.81 2.03", "Ga 2.03 -2.03 -0.81", "As 0.72 -0.72 -2.42", "As -2.42 -0.72 0.72", "As 0.72 2.42 0.72", "As -2.16 2.16 -2.16", "As 0.60 -0.60 3.44", "As 0.60 -3.44 0.60", "As 3.45 -0.60 0.60"], "next_state_found": {"method": "HSE06, with r²SCAN's change to the finer mesh in its energy", "higher_by_eV": {"HSE06": 0.16}, "net_spin_μB": 0, "structure": "One Sn lies on a 4-fold site of Ga, with 4 As at 2.65 to 2.97 Å. One H lies between the sites, with 1 As at 1.56 Å. Those two atoms are 4.52 Å apart."}}], "search": {"charges_tried": [-2, -1, 0, 1, 2, 3, 4], "r2SCAN_relaxations_in_the_small_cell": 354, "r2SCAN_relaxations_in_the_main_cell": 29, "HSE06_relaxations": 10}, "host_crystal": {"lattice": "relaxed in r²SCAN", "primitive_cell_Å": ["2.8335 -2.8335 0.0000", "-2.8335 0.0000 -2.8333", "2.8335 2.8335 0.0000"], "atoms_Å": ["Ga 0.0000 0.0000 0.0000", "As 1.4167 -1.4167 -1.4167"], "static_permittivity_in_r2SCAN_xx_yy_zz": [13.6, 13.6, 13.6], "supercells": {"small": {"atoms": 64, "nearest_image_Å": 11.3}, "main": {"atoms": 216, "nearest_image_Å": 17.0, "matrix": [[3, 6, 3], [3, 0, 3], [3, 0, -3]], "k_point": [0.23, -0.23, -0.25]}, "large": {"atoms": 440, "nearest_image_Å": 23.7}}}, "run_times": ["search of many r²SCAN relaxations, four at a time, in the small cell, 11 runs (64 to 65 atoms): 1,040 to 2,173 s each on 16 vCPUs (AMD EPYC).", "r²SCAN relaxation, in the main cell: 72 s on 32 vCPUs (AMD EPYC).", "r²SCAN relaxation, in the main cell, 29 runs: 6 to 20 s each on one H100.", "HSE06 band edges, in the primitive cell (2 atoms): 15 s on 32 vCPUs (AMD EPYC).", "r²SCAN band edges, in the primitive cell, 2 runs (2 atoms): 6 to 25 s each on 32 vCPUs (AMD EPYC).", "HSE06 relaxation, in the main cell, 11 runs: 16 to 54 s each on one H100.", "r²SCAN single point, in the main cell on 2×2×2 k-points: 273 s on 32 vCPUs (AMD EPYC).", "r²SCAN single point, in the main cell on 2×2×2 k-points, 13 runs: 11 to 20 s each on one H100.", "r²SCAN single point, in the main cell, 6 runs: 5 to 8 s each on one H100.", "r²SCAN relaxation, in the large cell, 3 runs: 14 to 18 s each on one H100."]}